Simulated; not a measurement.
{"formula": "ZnNiSnO(PO4)2", "space_group": "Pnma", "property": "Mössbauer parameters", "of": {"nucleus": "119Sn"}, "method": {"name": "r²SCAN", "program": "dft", "known_error": "In our tests its isomer shifts missed 27 measured ones by 0.12 mm/s on average, and its splittings were typically a quarter off, and too large for tin(II)."}, "notes": ["The parameters are for atoms at rest. Velocities are for the γ ray of 23.87 keV. They are calculated without the U, on the structure and in the magnetic order that r²SCAN+U gave. The splitting has the sign of eQVzz, for the excited level's tabulated quadrupole moment Q of −132 mb (Stone, IAEA, INDC(NDS)-0833, 2021).", "The hyperfine field rests on the calculated magnetic order, leaves out its orbital and dipolar parts, and isn't given as a value. At Sb in Pd₂MnSb it was 15% too large (Phys. Rev. C 13, OSTI 7362589).", "The isomer shift is against CaSnO₃ or SnO₂, from the density at the nucleus by a straight line that is fitted to the measured shifts of 27 sites. How well it ranks similar crystals hasn't been tested.", "Spin–orbit coupling is left out, which can move the gradients at and beside Sn. In our tests it moved some heavy elements' by next to nothing, and Bi's in Bi₂Se₃ by over half.", "The gradients are those of the magnetic state, whose order, uneven filling of the orbitals or slight distortion can give a site a gradient or an asymmetry that the structure's symmetry forbids.", "The remaining notes are on the crystal's structure and ground state.", "In our tests on oxides of divalent Mn or Ni, the gap in r²SCAN with a U was mostly too narrow, by up to 1.8 eV.", "r²SCAN+U can choose the wrong magnetic order, or give one to a crystal that really has none."], "caution": "The crystal's structure or ground state is in some doubt; see the notes after the results.", "values": {"sites": {"Sn": {"isomer_shift_mm_per_s": -0.04, "quadrupole_splitting_mm_per_s": -0.95, "Vzz_1e21_V_per_m2": 11.3, "asymmetry": 0.32, "Vzz_axis": "towards a neighbouring O", "contact_hyperfine_field_T": null}}}, "structure": {"cell": {"a": 14.498, "b": 6.316, "c": 7.518}, "sites": [["Zn", "4c", 0.1787, 0.25, 0.0331], ["Ni", "4a", 0, 0, 0], ["Sn", "4c", 0.1184, 0.25, 0.6376], ["P", "4c", 0.3083, 0.25, 0.6263], ["P", "4c", 0.4295, 0.25, 0.1457], ["O", "4c", 0.0006, 0.25, 0.5034], ["O", "4c", 0.0632, 0.25, 0.8789], ["O", "4c", 0.2342, 0.25, 0.4767], ["O", "4c", 0.2482, 0.25, 0.7987], ["O", "4c", 0.4766, 0.25, 0.3272], ["O", "8d", 0.1335, 0.5452, 0.1151], ["O", "8d", 0.1363, 0.5628, 0.6244]], "relaxed_in": "r²SCAN+U (U = 2.4 eV on Ni)", "starting_structure": "a calculated one from the Materials Project"}, "ground_state": {"method": "r²SCAN+U", "program": "dft", "energy_above_hull_meV_per_atom": 68, "magnetic_order": "ferromagnetic", "kind_of_order_is_decided_in_this_method": false}, "notes_on_the_results": {"notes": ["At Sn the calculation gives a contact hyperfine field of +2.6 T, counted as positive along the crystal's net spin moment.", "By Löwdin's projections, Sn's valence shell holds 0.77 s and 1.40 p electrons, of which the p orbital along the axis of Vzz holds 0.45 electrons, and the two across it 0.47 each on average. These counts move charge from anions to cations, so they compare only between sites with like neighbours, and to about 0.03 electron. In our tests an imbalance of under 0.2 electron followed the gradient poorly. In a few test crystals an s electron was worth about +3.6 mm/s of shift, and a p electron −0.4.", "The remaining notes are on the crystal's structure and ground state.", "The magnetic order is undecided, since the lowest states are too close to rank with confidence."]}, "run_times": {"this_property": ["r²SCAN single point, 2 runs (56 atoms, spin-polarised): 27 s (18 k-points) and 45 s (60 k-points) on 16 vCPUs (Intel Xeon).", "r²SCAN single point with electric field gradients (56 atoms, 60 k-points, spin-polarised): 68 s on 16 vCPUs (AMD EPYC).", "r²SCAN single point (56 atoms, 60 k-points, spin-polarised): 87 s on 16 vCPUs (AMD EPYC).", "Together these used 61 vCPU-minutes."]}}